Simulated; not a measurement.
{"formula": "RhSbP", "space_group": "P2_1/c", "property": "band gap", "method": {"name": "HSE06, without phonons or spin–orbit coupling, but for the values that name the coupling", "program": "dft"}, "notes": ["HSE06's band edges were sought on its k-mesh, at points where the ground state's bands lie at or near their edges, and where its own levels pointed to a narrower gap. So a place that symmetry doesn't fix is usually taken from those bands, and is only rough.", "The change that spin–orbit coupling makes to the gap is from HSE06 made self-consistent with it.", "Coordinates of k are in the reciprocal axes of the conventional cell."], "values": {"band_gap_eV": 0.73, "gap_type": "indirect", "valence_top_at": "near k = (0.41, 0.49, −0.56)", "conduction_bottom_at": "zone-boundary point k = (0.5, 0, 0)", "least_direct_gap_eV": 0.84, "least_direct_gap_at": "zone-boundary point k = (0.5, 0.5, −0.5)", "band_gap_with_spin_orbit_eV": 0.71, "least_direct_gap_with_spin_orbit_eV": 0.76}, "structure": {"cell": {"a": 6.239, "b": 6.199, "c": 6.256, "beta": 113.52}, "sites": [["Rh", "4e", 0.2058, 0.0158, 0.2032], ["Sb", "4e", 0.3421, 0.6237, 0.1402], ["P", "4e", 0.1488, 0.1364, 0.8273]], "relaxed_in": "r²SCAN", "starting_structure": "a calculated one from the Alexandria database"}, "ground_state": {"method": "r²SCAN", "program": "dft", "energy_above_hull_meV_per_atom": 0, "band_gap_eV": 0.54, "band_gap_with_spin_orbit_eV": 0.5, "magnetic_order": "none"}, "notes_on_the_results": {"on_the_method": {"known_error": "In our tests on 13 compounds of Ru, Rh or Os without moments, to which it gave under 2.3 eV, HSE06's gap was always wider than the measured one, by 0.35 eV on average."}}, "run_times": {"this_property": ["HSE06 single point with band energies, 2 runs (12 atoms): 19 s (20 k-points, bands at 3 k-points) and 45 s (72 k-points, bands at 11 k-points) on 16 vCPUs (AMD EPYC).", "HSE06+SOC single point with band energies (12 atoms, 20 k-points, bands at 3 k-points): 2.1 min on 16 vCPUs (AMD EPYC).", "Together these used 51 vCPU-minutes."]}}